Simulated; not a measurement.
{"formula": "GdFe3(BO3)4", "space_group": "R32", "property": "piezoelectric response", "method": {"name": "r²SCAN+U (U = 2.5 eV on Fe), from the Berry phases and stresses of strained cells, the Born charges and the vibrations at Γ, at 0 K, with those charges from Berry phases, and with the electronic permittivity in HSE06, in its magnetic order", "program": "dft", "known_error": "In our tests of r²SCAN on three crystals like wurtzite, d₃₃ was 2 to 20% from the measured one, and a soft crystal's coefficients, or those whose electrons' and atoms' parts largely cancel, can be much further off; none of those tests was on a magnet."}, "notes": ["Perturbation theory here doesn't take r²SCAN with spin, so the electronic permittivity, on which k² and g rest in part, is HSE06's. In our tests HSE06's electronic permittivity was 5% below the measured one in MnO, and 7 to 25% below PBEsol+U's in four oxides.", "The coefficients are the independent ones of one domain, in Voigt's notation, with x along a and y in the plane of a and b. e is for a held strain, and d for a free crystal. Both change sign in the inverted crystal.", "The remaining notes are on the crystal's structure and ground state.", "In our tests on oxides, the gap in r²SCAN with a U missed measured ones by 0.5 eV on average, and was about as often too wide as too narrow.", "r²SCAN+U can choose the wrong magnetic order, or give one to a crystal that really has none."], "structure": {"cell": {"a": 9.578, "c": 7.6}, "sites": [["Gd", "3a", 0, 0, 0], ["Fe", "9d", 0.5488, 0, 0], ["B", "3b", 0, 0, 0.5], ["B", "9e", 0.4489, 0, 0.5], ["O", "9e", 0.5923, 0, 0.5], ["O", "9e", 0.8562, 0, 0.5], ["O", "18f", 0.0237, 0.2112, 0.1826]], "relaxed_in": "r²SCAN+U (U = 2.5 eV on Fe)", "starting_structure": "a measured one from the Crystallography Open Database"}, "values": {"largest_longitudinal_e_C_per_m2": 0.94, "largest_longitudinal_d_pC_per_N": 9.7, "largest_shear_d_pC_per_N": 22.9, "size_of_hydrostatic_d_pC_per_N": 0.0, "largest_longitudinal_g_mV_m_per_N": 67.4, "largest_thickness_coupling_k2_percent": 2.1, "largest_shear_thickness_coupling_k2_percent": 11.5, "largest_clamped_film_e31f_C_per_m2": 1.6, "largest_harvesting_figure_GPa": 21.1, "e_C_per_m2": {"e11": 0.94, "e14": -0.35}, "d_pC_per_N": {"d11": 9.7, "d14": -18.0}, "elastic_constants_GPa": {"C11": 338, "C12": 188, "C13": 111, "C33": 214, "C44": 50.5, "C14": 28.8}}, "ground_state": {"method": "r²SCAN+U", "program": "dft", "energy_above_hull_meV_per_atom": 10, "magnetic_order": "antiferromagnetic"}, "notes_on_the_results": {"notes": ["The longitudinal e is largest in size along a, at +0.94 C/m². Of that, −0.29 comes from the electrons with the atoms held, and +1.23 from the atoms' shifts, to which the vibration at 85 cm⁻¹ (56% Gd, 24% O and 17% Fe, by kinetic energy) gives +0.79.", "A plate's most nearly longitudinal thickness vibration has a coupling k² of up to 2.1%, with the plate's normal along a. Along it, the static permittivity with the cell held is 13.5, and the stiffness against stretching is 338 GPa. A shear thickness vibration's k² is up to 11.5%, with the normal along (x, y, z) = (0.00, −0.94, 0.35). Its motion is along (x, y, z) = (1.00, 0.00, 0.00), with an e of 0.94 C/m² in size and a stiffness at zero field of 53.0 GPa. The static permittivity along that normal is 14.4.", "In a film that its substrate holds in the plane, the transverse coefficient e₃₁,f, which is the charge on its faces for a stretch in the plane, is up to 1.60 C/m² in size, with the film's normal along a. With that normal, e₃₁,f is −1.60 C/m² for a stretch along (x, y, z) = (0.00, 0.95, 0.31), against −0.17 for one across that. Of the −1.60, +0.44 comes from the electrons with the atoms held, and −2.04 from the atoms' shifts, to which the vibration at 85 cm⁻¹ (56% Gd, 24% O and 17% Fe, by kinetic energy) gives −1.35. The harvesting figure e₃₁,f²/ε is up to 21.1 GPa, with the normal along a, where the film's relative permittivity is 13.8.", "In size, the largest longitudinal d is 9.7 pC/N, along a. The largest voltage coefficient g of a plate with electrodes on its faces, which is d over the free crystal's permittivity, both along its normal, is 67.4 mV m/N, along a. The largest shear coefficient of any cut is 22.9 pC/N in size, with the field along (x, y, z) = (0.00, −0.93, 0.37), and the shear in a plane that contains the field. The crystal isn't polar, so an equal pressure on all sides gives no polarisation.", "For comparison, the crystal was relaxed again and calculated wholly in PBEsol, with a U of 3.5 eV on Fe. Its volume there is 0.4% smaller. Its gap on the k-mesh is then 2.08 eV. That gives a largest longitudinal e of 1.01 C/m² and d of 12.7 pC/N. That relaxation, and any run in PBEsol with phonons or Berry phases, count in this record's times, but not in its values."]}, "run_times": {"this_property": ["r²SCAN+U finite-difference Γ-point phonons with their ground state (40 atoms, 50 k-points, spin-polarised): 12 min on 16 vCPUs (AMD EPYC).", "r²SCAN+U single point with Berry-phase polarisation, 30 runs (40 atoms, 4×4×4 k-mesh, spin-polarised): 18 to 77 s each on 16 vCPUs, summing to 28 min.", "HSE06 single point (40 atoms, 3×3×3 k-mesh, spin-polarised): 62 s on 16 vCPUs (AMD EPYC).", "HSE06 DFPT permittivity and Born charges with their ground state (40 atoms, 3×3×3 k-mesh, further k-points of its own for the field's response, spin-polarised): 7.4 min on 32 vCPUs (AMD EPYC).", "PBEsol+U single point (40 atoms, 3×3×3 k-mesh, spin-polarised): 27 s on 4 vCPUs (AMD EPYC).", "PBEsol+U single point (40 atoms, 108 k-points, spin-polarised): 22 s on 16 vCPUs (AMD EPYC).", "PBEsol+U relaxation (40 atoms, 3×3×3 k-mesh, spin-polarised, 6 steps): 19 s on 16 vCPUs (AMD EPYC).", "PBEsol+U single point with band energies, 2 runs (40 atoms, 108 k-points, spin-polarised): 38 s (bands at 27 k-points) and 43 s (bands at 43 k-points) on 16 vCPUs (AMD EPYC).", "PBEsol+U DFPT Γ-point phonons, permittivity and Born charges with their ground state (40 atoms, 50 k-points, further k-points of its own for the field's response, spin-polarised): 4.1 min on 16 vCPUs (AMD EPYC).", "PBEsol+U single point with Berry-phase polarisation, 5 runs (40 atoms, 4×4×4 k-mesh, spin-polarised): 15 to 29 s each on 16 vCPUs (AMD EPYC), summing to 1.9 min.", "Together these used 17 vCPU-hours."]}}